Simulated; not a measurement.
{"formula": "VWO4", "space_group": "P-1", "property": "electric field gradients and quadrupole couplings", "method": {"name": "r²SCAN+U (U = 1 eV on V and 3 eV on W)", "program": "dft", "known_error": "In our tests on 74 crystals, none a known magnet or with a U, 83 quadrupole couplings lay typically 10% from the measured ones, but small ones can be far off, and in four salts with nearly degenerate d orbitals Fe's Mössbauer splittings were mostly 1.6 to 3 times too large."}, "notes": ["The gradients are for atoms at rest. Vzz is the tensor's principal value of largest size. A coupling is the size of eQVzz/h, for the isotope's tabulated quadrupole moment Q (Stone, IAEA, INDC(NDS)-0833, 2021). A site's number counts its element's sites in the structure's order.", "Spin–orbit coupling is left out, which can move the gradients at and beside W. In our tests it moved some heavy elements' by next to nothing, and Bi's in Bi₂Se₃ by over half.", "We haven't compared a gradient at W with measurement, so the known error doesn't cover it.", "The gradients are those of the magnetic state, whose order, uneven filling of the orbitals or slight distortion can give a site a gradient or an asymmetry that the structure's symmetry forbids. Where it makes a site's atoms differ, the largest is given. An NQR line leaves out the hyperfine field of that order, which would split it.", "The remaining notes are on the crystal's structure and ground state.", "The gap in r²SCAN+U may be too narrow, but a U on Mo or W can also open a gap in a crystal that is really a metal.", "The magnetic orders were compared without spin–orbit coupling, which is strong on W, and can change which is lowest.", "r²SCAN+U can choose the wrong magnetic order, or give one to a crystal that really has none."], "caution": "Some of these results are doubtful; see the notes after them.", "values": {"sites": {"V": {"Vzz_1e21_V_per_m2": -7.4, "asymmetry": 0.41, "Vzz_axis": "at 79° to its shortest bond (to O)", "isotope": "51V", "quadrupole_coupling_size_MHz": 9.3, "highest_NQR_line_MHz": 1.96}, "W": {"Vzz_1e21_V_per_m2": 6.36, "asymmetry": 0.26}, "O1": {"Vzz_1e21_V_per_m2": -3.74, "asymmetry": 0.91, "isotope": "17O", "quadrupole_coupling_size_MHz": 2.32, "highest_NQR_line_MHz": 0.622}, "O2": {"Vzz_1e21_V_per_m2": -2.55, "asymmetry": 0.26, "isotope": "17O", "quadrupole_coupling_size_MHz": 1.58, "highest_NQR_line_MHz": 0.468}, "O3": {"Vzz_1e21_V_per_m2": -3.63, "asymmetry": 0.27, "isotope": "17O", "quadrupole_coupling_size_MHz": 2.25, "highest_NQR_line_MHz": 0.665}, "O4": {"Vzz_1e21_V_per_m2": -5.2, "asymmetry": 0.39, "isotope": "17O", "quadrupole_coupling_size_MHz": 3.22, "highest_NQR_line_MHz": 0.938}}}, "structure": {"cell": {"a": 4.61, "b": 5.147, "c": 5.496, "alpha": 88.43, "beta": 90.14, "gamma": 89.74}, "sites": [["V", "2i", -0.0075, 0.2546, 0.1525], ["W", "2i", 0.4984, 0.7566, 0.3334], ["O", "2i", 0.2255, 0.5899, 0.1257], ["O", "2i", 0.2298, 0.0967, 0.8717], ["O", "2i", 0.2743, 0.0787, 0.3769], ["O", "2i", 0.2853, 0.5924, 0.621]], "relaxed_in": "r²SCAN+U (U = 1 eV on V and 3 eV on W)", "starting_structure": "a calculated one from the Open Quantum Materials Database"}, "ground_state": {"method": "r²SCAN+U", "program": "dft", "energy_above_hull_meV_per_atom": 35, "magnetic_order": "antiferromagnetic"}, "notes_on_the_results": {"notes": ["By Löwdin's projections, V's d orbitals hold 3.24 electrons, and dxy + dx²−y² − (dxz + dyz)/2 − dz² is −0.59, with z along the axis of Vzz. These counts move charge from anions to cations, so they compare only between sites with like neighbours, and to about 0.03 electron. A positive imbalance makes Vzz more positive, but uneven p orbitals, which aren't counted, often outweigh it.", "Where the asymmetry is near 1, Vzz's sign and axis say little.", "The remaining notes are on the crystal's structure and ground state.", "The crystal lies 35 meV per atom above another structure of this formula, one built by analogy with a form of CrWO₄, in space group Cmmm.", "The electrons with a U may settle in several states, and this is the lowest that a search found in this cell.", "A U works against bonds between atoms of Mo or W, and favours moments in their place: in our tests with r²SCAN, it removed the pairs of MoO₂'s measured structure, and took the real La₂Mo₂O₇ from 9 to 67 meV per atom above the hull. Here such atoms have moments and lie near enough to bond, so those moments, the structure and any gap may be false, and the crystal may seem more stable than it is."]}, "run_times": {"this_property": ["r²SCAN+U single point with electric field gradients (24 atoms, 160 k-points, spin-polarised): 68 s on 16 vCPUs (AMD EPYC).", "r²SCAN+U single point (24 atoms, 160 k-points, spin-polarised): 87 s on 16 vCPUs (AMD EPYC).", "Together these used 41 vCPU-minutes."]}}